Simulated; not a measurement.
{"formula": "LaYAlSi", "space_group": "Amm2", "property": "Bader charges", "method": {"name": "r²SCAN, with Bader's analysis of the density", "program": "our DFT code", "known_error": "In our tests on over 100 crystals, our DFT code's and VASP's mean charges of an element differed by 0.01 e in the median, and by about 0.3 e at most, in perchlorates, where our DFT code's match a calculation with all the electrons."}, "notes": ["A Bader charge is not an oxidation state: in a salt it's usually smaller, and in an alloy it also counts how the atoms share the space.", "Our own script averages the atoms' charges, and gives any maximum of the density on a bond between two like atoms of a non-metal or metalloid to those atoms.", "Electrons between the atoms, as in an electride, count as an atom's unless the density has a maximum there."], "caution": "The crystal's structure or ground state is in some doubt; see the notes after the results.", "structure": {"cell": {"a": 4.068, "b": 4.472, "c": 11.273}, "sites": [["La", "2a", 0, 0, 0], ["Y", "2b", 0.5, 0, 0.2822], ["Al", "2b", 0.5, 0, 0.5814], ["Si", "2a", 0, 0, 0.718]], "relaxed_in": "r²SCAN", "starting_structure": "a calculated one from the Alexandria database"}, "values": {"mean_charges_e": {"La": 1.15, "Y": 1.53, "Al": -0.31, "Si": -2.36}, "mean_basin_volumes_Å3": {"La": 25.8, "Y": 18.9, "Al": 23.4, "Si": 34.4}}, "ground_state": {"method": "r²SCAN", "program": "our DFT code", "energy_above_hull_meV_per_atom": 32, "magnetic_order": "ferromagnetic", "kind_of_order_is_decided_in_this_method": false}, "notes_on_the_results": {"notes": ["The remaining notes are on the crystal's structure and ground state.", "The magnetic order is undecided, since a rougher run with opposed spins, which are slight within the atomic spheres, ended near or below parallel spins and wasn't followed up. DFT often gives a metal weak moments that the real one lacks, so this one's may not be real."]}, "run_times": {"this_property": ["Our DFT code, r²SCAN single point with Bader charges (4 atoms, 2,048 k-points, spin-polarised): 50 s on 16 vCPUs (AMD EPYC)."]}}